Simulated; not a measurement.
{"formula": "AgScO2", "space_group": "R-3m", "property": "surface energy and band edges", "of": {"face": "(1 1 -2 0)", "termination": "AgScO2, with AgScO2 at 1.60 Å beneath it as cut"}, "method": {"name": "r²SCAN on a slab, with HSE06 for the band edges that are marked so", "program": "dft", "known_error": "In our tests on ten faces, ionisation energies were on average 0.4 eV off in HSE06 and 0.8 in r²SCAN, and up to 1.1 and 1.7 too low (MgO), and seven faces' affinities 0.3 and 0.4 eV off on average, and up to 0.9 and 1.2; the surface energy is untested."}, "notes": ["The cut breaks 11.6 Sc–O (2.11 Å) bonds per nm², for the two new faces together.", "The slab is bare and stoichiometric. A learned potential (PET-OMat) chose its cut and starting positions, from which r²SCAN relaxed it, with its middle held. A reconstruction may have been missed.", "The remaining notes are on the crystal's structure and ground state.", "r²SCAN puts Cu's and Ag's filled d levels too high, so such a compound's gap is typically 0.8 to 1.5 eV too narrow, and can close."], "structure": {"cell": {"a": 3.204, "c": 18.604}, "sites": [["Ag", "3a", 0, 0, 0], ["Sc", "3b", 0, 0, 0.5], ["O", "6c", 0, 0, 0.1116]], "relaxed_in": "r²SCAN", "starting_structure": "a calculated one from the Materials Project", "slab": {"atoms": 44, "thickness_A": 17.6, "surface_cell": {"a": 5.55, "b": 6.47, "gamma": 73.4}}}, "values": {"surface_energy_J_per_m2": 1.17, "ionisation_energy_eV": 4.95, "electron_affinity_eV": 2.44, "ionisation_energy_hse06_eV": 5.51, "electron_affinity_hse06_eV": 2.0, "gap_at_face_eV": 2.52, "tensile_surface_stress_averaged_over_directions_N_per_m": 0.1, "outer_atoms_move_out_from_slab_middle_A": {"Ag": -0.15, "Sc": -0.19, "O": -0.06}}, "ground_state": {"method": "r²SCAN", "program": "dft", "energy_above_hull_meV_per_atom": 0, "magnetic_order": "none"}, "run_times": {"this_property": ["The learned potential PET-OMat, first guess at the structure, which DFT may not use (4 atoms): 8 s on 4 vCPUs (Intel Xeon).", "The learned potential PET-OMat, screening and relaxations of candidate slabs, 3 runs (at most 128 atoms): from 20 s (1 face) to 1.8 min (12 faces) on 16 vCPUs, summing to 3.9 min.", "r²SCAN relaxation in a fixed cell, 6 runs (cell with vacuum): from 9 s (32 atoms, 15 k-points, 3 steps) to 43 s (80 atoms, 9 k-points, 4 steps) on 16 vCPUs (AMD EPYC), summing to 2.0 min.", "r²SCAN single point, 7 runs: from 8 s (4 atoms, 240 k-points) to 32 s (28 atoms, 16 k-points, cell with vacuum) on 4 vCPUs (AMD EPYC), summing to 2.0 min.", "r²SCAN single point, 5 runs (cell with vacuum): from 12 s (56 atoms, 4 k-points) to 45 s (80 atoms, 12 k-points) on 16 vCPUs (AMD EPYC), summing to 1.8 min.", "r²SCAN single point with band energies, 3 runs (cell with vacuum): from 27 s (32 atoms, 28 k-points, bands at 28 k-points) to 74 s (80 atoms, 12 k-points, bands at 20 k-points) on 16 vCPUs (AMD EPYC), summing to 2.5 min.", "r²SCAN single point with band energies (4 atoms, 196 k-points, bands at 1 k-point): 5 s on 4 vCPUs (AMD EPYC).", "HSE06 single point with band energies, 2 runs (4 atoms, 196 k-points): 8 s (bands at 1 k-point) and 11 s (bands at 2 k-points) on 16 vCPUs (AMD EPYC).", "HSE06 single point, 3 runs (cell with vacuum): from 2.1 min (24 atoms, 8 k-points) to 76 min (56 atoms, 4 k-points) on 16 vCPUs (AMD EPYC), summing to 81 min.", "Together these used 24 vCPU-hours.", "These runs were for 3 cuts of its faces together."]}}